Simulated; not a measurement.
{"series": "Core levels of the products of the adsorption of the compounds M(NMe2)4 on Si₀.₅Ge₀.₅(100), with OH on each dimer's Si and H on its Ge, on alternate sides of the row", "what_changes": "the central atom M", "about": "These values are gathered from the members' own records, and the series may have further members that aren't given here. A pair of members is compared in the methods that have both. The methods disagree on it if two put it in opposite orders, each by more than any stated margin, and it's otherwise too close to tell if one is within that margin. Signs are counted likewise. A percentage is null where the mean size is within the margin. Agreement between methods doesn't show that they're right.", "quantities": [{"quantity": "shift of the named atom's line from the free molecule's, in eV", "methods_and_checks": ["Plane-wave PAW DFT in VASP 6.6.1, as the difference of total energies with and without a core hole, corrected on a surface for the hole's periodic images. Each functional takes the same structure, which r²SCAN+rVV10 in our DFT code relaxed, mostly from a learned potential's proposal. Each element's binding energies are tied to one measured line, so the functionals' agreement on their size shows little, and it's their changes between members that test them. The runs have a frozen core, and on our test molecules r²SCAN's 2p shifts of Al, Si, P and S were on average 6 to 7% larger than all-electron PySCF's, by up to 0.6 eV, and some metals' were off by as large a share or more. A small shift whose initial- and final-state parts nearly cancel can be off by a larger one. A member with unlike atoms of an element gives the sort that its note names. Unless the quantity names an element, that atom can be of another element from one member to the next, as the one that binds comes first. Outside metals each face has its own zero, its vacuum level, so a change of binding energy between faces includes that of their potentials, and spectra wouldn't show it as it stands. Members can differ in their site and coverage, and their own records have the known errors."], "members": [{"member": "Zr(NMe2)4", "note": "3d5/2 of Zr in C8H25N4Zr, bonded to 4 N, and to O of the surface; counted from free Zr(NMe2)4's Zr bonded to 4 N; its own record has a doubt; its sort is unchecked against measurements. Its energy was slow to settle, probably as electrons drifted into a level that the hole pulls down, so every functional's value may include some or all of that transfer.", "HSE06": -0.29, "PBEsol": -0.35}, {"member": "Sn(NMe2)4", "note": "3d5/2 of Sn in C8H26N4Sn, bonded to 4 N, and to Ge of the surface; counted from free Sn(NMe2)4's Sn bonded to 4 N; its sort is unchecked against measurements", "r²SCAN": -0.78, "HSE06": -0.78, "PBEsol": -0.88}, {"member": "Hf(NMe2)4", "note": "4f7/2 of Hf in C8H25HfN4, bonded to 4 N, and to O of the surface; counted from free Hf(NMe2)4's Hf bonded to 4 N; its sort is unchecked against measurements", "r²SCAN": -0.41, "HSE06": -0.4, "PBEsol": -0.46}]}, {"quantity": "N 1s binding energy from the clean face's vacuum level, in eV", "methods_and_checks": ["Plane-wave PAW DFT in VASP 6.6.1, as the difference of total energies with and without a core hole, corrected on a surface for the hole's periodic images. Each functional takes the same structure, which r²SCAN+rVV10 in our DFT code relaxed, mostly from a learned potential's proposal. Each element's binding energies are tied to one measured line, so the functionals' agreement on their size shows little, and it's their changes between members that test them. The runs have a frozen core, and on our test molecules r²SCAN's 2p shifts of Al, Si, P and S were on average 6 to 7% larger than all-electron PySCF's, by up to 0.6 eV, and some metals' were off by as large a share or more. A small shift whose initial- and final-state parts nearly cancel can be off by a larger one. A member with unlike atoms of an element gives the sort that its note names. Unless the quantity names an element, that atom can be of another element from one member to the next, as the one that binds comes first. Outside metals each face has its own zero, its vacuum level, so a change of binding energy between faces includes that of their potentials, and spectra wouldn't show it as it stands. Members can differ in their site and coverage, and their own records have the known errors."], "members": [{"member": "Zr(NMe2)4", "note": "1s of N in C8H25N4Zr, bonded to 2 C and Zr; its sort is unchecked against measurements", "r²SCAN": 402.11, "HSE06": 402.14, "PBEsol": 402.24}, {"member": "Sn(NMe2)4", "note": "1s of N in C8H26N4Sn, bonded to H, 2 C and Sn; the mean of 1 at 403.84 and 1 at 404.34 in r²SCAN; its sort is unchecked against measurements", "r²SCAN": 404.09, "HSE06": 404.13, "PBEsol": 404.11}, {"member": "Hf(NMe2)4", "note": "1s of N in C8H25HfN4, bonded to H, 2 C and Hf; its sort is unchecked against measurements", "r²SCAN": 404.2, "HSE06": 404.28, "PBEsol": 404.23}], "agreement": {"margin": 0.1, "all methods": {"on_each_member's_sign": {"agree": 3, "disagree": 0}, "on_each_pair's_order": {"agree": 3, "disagree": 0}}, "HSE06 against r²SCAN": {"on_each_member's_sign": {"agree": 3, "disagree": 0}, "on_each_pair's_order": {"agree": 3, "disagree": 0}, "mean_difference": 0.05, "mean_absolute_difference_as_percent_of_the_mean_size": 0.0, "mean_absolute_difference_in_changes_between_members_as_percent_of_their_mean_size": 2.4}, "PBEsol against r²SCAN": {"on_each_member's_sign": {"agree": 3, "disagree": 0}, "on_each_pair's_order": {"agree": 3, "disagree": 0}, "mean_difference": 0.06, "mean_absolute_difference_as_percent_of_the_mean_size": 0.0, "mean_absolute_difference_in_changes_between_members_as_percent_of_their_mean_size": 5.3}}}, {"quantity": "C 1s binding energy from the clean face's vacuum level, in eV", "methods_and_checks": ["Plane-wave PAW DFT in VASP 6.6.1, as the difference of total energies with and without a core hole, corrected on a surface for the hole's periodic images. Each functional takes the same structure, which r²SCAN+rVV10 in our DFT code relaxed, mostly from a learned potential's proposal. Each element's binding energies are tied to one measured line, so the functionals' agreement on their size shows little, and it's their changes between members that test them. The runs have a frozen core, and on our test molecules r²SCAN's 2p shifts of Al, Si, P and S were on average 6 to 7% larger than all-electron PySCF's, by up to 0.6 eV, and some metals' were off by as large a share or more. A small shift whose initial- and final-state parts nearly cancel can be off by a larger one. A member with unlike atoms of an element gives the sort that its note names. Unless the quantity names an element, that atom can be of another element from one member to the next, as the one that binds comes first. Outside metals each face has its own zero, its vacuum level, so a change of binding energy between faces includes that of their potentials, and spectra wouldn't show it as it stands. Members can differ in their site and coverage, and their own records have the known errors."], "members": [{"member": "Zr(NMe2)4", "note": "1s of C in C8H25N4Zr, bonded to 3 H and N; its sort is unchecked against measurements", "r²SCAN": 290.33, "HSE06": 290.37, "PBEsol": 290.25}, {"member": "Sn(NMe2)4", "note": "1s of C in C8H26N4Sn, bonded to 3 H and N; its sort is unchecked against measurements", "r²SCAN": 290.1, "HSE06": 290.11, "PBEsol": 290.0}, {"member": "Hf(NMe2)4", "note": "1s of C in C8H25HfN4, bonded to 3 H and N; the mean of 2 at 289.59 and 6 at 290.24 in r²SCAN; its sort is unchecked against measurements", "r²SCAN": 290.08, "HSE06": 290.1, "PBEsol": 290.05}], "agreement": {"margin": 0.1, "all methods": {"on_each_member's_sign": {"agree": 3, "disagree": 0}, "on_each_pair's_order": {"agree": 2, "disagree": 0, "too_close_to_tell": 1}}, "HSE06 against r²SCAN": {"on_each_member's_sign": {"agree": 3, "disagree": 0}, "on_each_pair's_order": {"agree": 2, "disagree": 0, "too_close_to_tell": 1}, "mean_difference": 0.0233, "mean_absolute_difference_as_percent_of_the_mean_size": 0.0, "mean_absolute_difference_in_changes_between_members_as_percent_of_their_mean_size": 12.0}, "PBEsol against r²SCAN": {"on_each_member's_sign": {"agree": 3, "disagree": 0}, "on_each_pair's_order": {"agree": 2, "disagree": 0, "too_close_to_tell": 1}, "mean_difference": -0.07, "mean_absolute_difference_as_percent_of_the_mean_size": 0.0, "mean_absolute_difference_in_changes_between_members_as_percent_of_their_mean_size": 28.0}}}]}